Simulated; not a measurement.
{"formula": "PbCdS2", "space_group": "R-3m", "property": "relaxed structure and formation energy", "method": {"name": "r²SCAN", "program": "dft", "known_error": "On compounds other than oxides and halides in our tests, it missed measured formation enthalpies by 0.06 eV per atom and volumes by 1.6% on average. Its competing phases and elements may have used any of our builds. Put on one zero, their energies agreed within 0.13 meV per atom in nine of ten, but about one magnetic run in fifty ended in another state."}, "notes": ["A learned potential took the relaxation's first steps, and DFT finished it. No distortion of lower symmetry was looked for, except any that an order of spins or orbitals brings, so the crystal may be unstable against one.", "The values with spin–orbit coupling rest on a further run, with no atom moved. All the others leave it out. In our tests on four compounds of Pb, formation energies lay 0.12 eV per atom below measured enthalpies on average without the coupling, and 0.03 below with it.", "The hull is built from a list of measured and predicted phases of these elements, in the same method. Most of those were relaxed by a learned potential and then loosely by DFT, which in a few left the potential's cell as it was.", "Without spin–orbit coupling, which lowers free atoms of Tl, Pb, Bi and Po, the cohesive energy is too high.", "The formation energy is relative to fcc Pb, hcp Cd and orthorhombic S₈.", "The relaxed crystal is itself among the listed phases, one from the Materials Project.", "With spin–orbit coupling a gap in r²SCAN is usually too narrow, so it needn't be nearer the real one than the gap without."], "caution": "Some of these results are doubtful; see the notes after them.", "structure": {"cell": {"a": 4.035, "c": 19.828}, "sites": [["Pb", "3a", 0, 0, 0], ["Cd", "3b", 0, 0, 0.5], ["S", "6c", 0, 0, 0.2412]], "relaxed_in": "r²SCAN", "before_relaxation": {"source": "a calculated one from the Alexandria database", "space_group": "R-3m", "cell": {"a": 4.065, "c": 19.873}, "sites": [["Pb", "3a", 0, 0, 0], ["Cd", "3b", 0, 0, 0.5], ["S", "6c", 0, 0, 0.2414]]}}, "values": {"formation_energy_eV_per_atom": -0.681, "energy_above_hull_meV_per_atom": 56, "cohesive_energy_eV_per_atom": 3.13, "band_gap_eV": 1.2, "gap_is_direct": false, "least_direct_gap_eV": 1.52, "density_g_per_cm3": 6.84, "volume_Å3_per_atom": 23.3, "magnetic_order": "none", "formation_energy_with_spin_orbit_eV_per_atom": -0.619, "band_gap_with_spin_orbit_eV": 1.07, "least_direct_gap_with_spin_orbit_eV": 1.29, "dimensions_of_bonding": 3, "is_polar": false, "nearest_neighbours_Å": {"Cd–S": 2.76, "Pb–S": 2.96}, "neighbours": {"Pb": "6 S at 2.96 Å [PbS₆ octahedron, angles 86 to 94°]", "Cd": "6 S at 2.76 Å [CdS₆ octahedron, angles 86 to 94°]", "S": "3 Cd at 2.76 Å and 3 Pb at 2.96 Å"}, "lowest_mixture_of_other_formulas": [{"formula": "CdS", "space_group": "P6_3mc", "share_of_atoms": 0.5, "formation_energy_eV_per_atom": -0.81, "structure_is_from": "the Materials Project"}, {"formula": "PbS", "space_group": "Fm-3m", "share_of_atoms": 0.5, "formation_energy_eV_per_atom": -0.666, "structure_is_from": "the Materials Project"}], "energy_above_that_mixture_meV_per_atom": 56}, "notes_on_the_results": {"notes": ["Through its 6 S, Pb shares edges with 6 Pb and 6 Cd, and corners with 6 Cd. Through its 6 S, Cd shares edges with 6 Pb and 6 Cd, and corners with 6 Pb.", "Learned potentials relaxed some other structures of this formula and put them higher, and DFT didn't calculate them. The nearest is in space group P4/mmm, and is estimated to lie about 60 meV per atom higher.", "No moments survive from a start with parallel spins.", "The band gap is indirect, from a point near k = (0.07, 0, 1.47) to the zone-boundary point k = (0.5, 0, 0.5). The least direct gap lies at the zone-boundary point k = (0, 0, 1.5). Here k is in the reciprocal axes of the conventional cell.", "Spin–orbit coupling narrows the gap in r²SCAN little, if at all. In our tests on such compounds of Pb, Bi or Po, that gap was typically 20 to 30% narrower than HSE06's, which may itself be too wide."]}, "run_times": {"relaxation_and_ground_state": ["The learned potential PET-MAD, first guess at the structure, which DFT may not use (4 atoms): 10 s on 4 vCPUs (AMD EPYC).", "r²SCAN single point, 2 runs (4 atoms): 4 s (64 k-points) and 7 s (108 k-points, spin-polarised) on 4 vCPUs (Intel Xeon).", "r²SCAN relaxation, 2 runs (4 atoms): 9 s (108 k-points, 5 steps) and 11 s (500 k-points, 4 steps) on 4 vCPUs (Intel Xeon).", "r²SCAN single point with band energies, 4 runs (4 atoms, 108 k-points): from 4 s (bands at 15 k-points) to 10 s (bands at 38 k-points) on 4 vCPUs (Intel Xeon), summing to 24 s.", "r²SCAN+SOC single point with band energies (4 atoms, 64 k-points, bands at 10 k-points): 6 s on 4 vCPUs (Intel Xeon).", "r²SCAN+SOC single point with band energies (4 atoms, 64 k-points, with a search for the band edges over many further k-points): 5 s on 16 vCPUs (Intel Xeon).", "Together these used 6.1 vCPU-minutes."]}}